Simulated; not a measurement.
{"formula": "BaCaCoF6", "space_group": "P-31c", "property": "lattice thermal conductivity", "of": {"temperature_K": 300}, "method": {"name": "harmonic phonons by finite displacements in r²SCAN+U", "program": "Our DFT code for the forces and phonopy 4.13 for the interpolation, with our own scripts for the force constants and sums", "known_error": "In our tests of r²SCAN, 11 of 136 crystals with a measured structure had an imaginary mode, and in 7 crystals whose lowest mode was at 20i to 73i cm⁻¹, VASP's lay within 9 cm⁻¹ of it."}, "notes": ["The remaining notes are on the crystal's structure and ground state.", "In our tests on five chlorides and bromides, the gap in r²SCAN with a U was up to 1.5 eV too narrow. We have tested no fluoride, whose gap may be several eV too narrow.", "r²SCAN+U can choose the wrong magnetic order, or give one to a crystal that really has none."], "caution": "Some of these results are doubtful; see the notes after them.", "structure": {"cell": {"a": 5.691, "c": 10.96}, "sites": [["Ba", "2b", 0, 0, 0], ["Ca", "2c", "1/3", "2/3", 0.25], ["Co", "2d", "2/3", "1/3", 0.25], ["F", "12i", 0.0252, 0.3758, 0.6456]], "relaxed_in": "r²SCAN+U (U = 2.3 eV on Co)", "starting_structure": "a calculated one from the Alexandria database"}, "values": {"conductivity_W_per_m_K": null}, "ground_state": {"method": "r²SCAN+U", "program": "our DFT code", "energy_above_hull_meV_per_atom": 75, "magnetic_order": "ferromagnetic", "kind_of_order_is_decided_in_this_method": false}, "notes_on_the_results": {"notes": ["No conductivity was calculated, since the Boltzmann equation needs every phonon to be real.", "There are imaginary modes at 1 of the 4 wavevectors that were calculated. The lowest calculated mode is 26i cm⁻¹ at M. It has 53% of its kinetic energy on Ba and 33% on F, and moves the atoms mostly perpendicular to c. So the crystal would distort at 0 K, unless zero-point motion prevents it. Heat can make such a structure stable, which harmonic phonons can't show.", "The remaining notes are on the crystal's structure and ground state.", "The magnetic order is undecided, since the lowest states are too close to rank with confidence."]}, "run_times": {"this_property": ["Our DFT code, r²SCAN+U single point (18 atoms, 4×4×4 k-mesh, spin-polarised): 32 s on 4 vCPUs (AMD EPYC).", "Our DFT code, r²SCAN+U single point, 47 runs (spin-polarised): from 31 s (18 atoms, 4×4×4 k-mesh) to 95 s (36 atoms, 32 k-points) on 16 vCPUs (AMD EPYC), summing to 44 min.", "Our DFT code, PBEsol+U single point, 5 runs (18 atoms, spin-polarised): from 11 s (32 k-points, light settings) to 30 s (196 k-points) on 4 vCPUs (AMD EPYC), summing to 81 s.", "Our DFT code, PBEsol+U search for the lowest filling of the orbitals, 2 runs (18 atoms, 12 k-points, spin-polarised, light settings): 8 to 70 s each on 4 vCPUs (AMD EPYC).", "Our DFT code, PBEsol+U relaxation (18 atoms, 48 k-points, spin-polarised, 5 steps): 12 s on 16 vCPUs (AMD EPYC).", "Our DFT code, PBEsol+U single point with band energies, 2 runs (18 atoms, 196 k-points, spin-polarised): 16 s (bands at 36 k-points) and 16 s (bands at 22 k-points) on 16 vCPUs (AMD EPYC).", "Our DFT code, PBEsol+U DFPT permittivity and Born charges with their ground state (18 atoms, 48 k-points, further k-points of its own for the field's response, spin-polarised): 54 s on 16 vCPUs (AMD EPYC).", "phonopy, phonon spectrum and thermal properties from given force constants (18 atoms): 5 s on 4 vCPUs (AMD EPYC).", "phonopy, phonon density of states from given force constants (18 atoms): 2 s on 4 vCPUs (AMD EPYC).", "Together these used 12 vCPU-hours."]}}